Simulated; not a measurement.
{"formula": "Ca8PtN4", "space_group": "F-43m", "property": "Raman spectrum", "method": {"name": "harmonic modes at Γ, from force constants, Born charges and Raman tensors by perturbation theory in r²SCAN, with Placzek's formula for a powder's areas at 532 nm and 300 K, off resonance", "program": "The DFT code, with our own scripts for the modes, their symmetries and their areas", "known_error": "In our tests on 40 insulators, half of 110 measured Raman lines were met within 1.4%, and nine in ten within 7%."}, "notes": ["Strongest means of largest area. Widths aren't calculated, and a narrow line may stand taller.", "Only a few kinds of bond are examined in naming a mode's motion, so it may also stretch others.", "Polar modes are given at their transverse frequencies, with only the Raman area that is scattered within about 15 cm⁻¹ of those. Their longitudinal and oblique waves scatter at other frequencies, and are left out of the lines, the total and the shares.", "Stability away from Γ wasn't calculated.", "The values leave out spin–orbit coupling.", "The remaining notes are on the crystal's structure and ground state.", "With spin–orbit coupling a gap in r²SCAN is usually too narrow, so it needn't be nearer the real one than the gap without."], "caution": "Some of these results are doubtful; see the notes after them.", "values": {"lines_allowed_by_symmetry": 12, "strongest_line_cm-1": null, "strongest_line_percent_of_area": null, "strongest_line_efficiency_1e-9_per_cm_per_sr": null, "total_efficiency_1e-9_per_cm_per_sr": null, "lines": [{"frequency_cm-1": 63, "symmetry": "T2", "area_percent_of_strongest": null, "kinetic_energy_and_motion": "Pt 58%, Ca 37%"}, {"frequency_cm-1": 164, "symmetry": "E", "area_percent_of_strongest": null, "kinetic_energy_and_motion": "Ca 100%"}, {"frequency_cm-1": 182, "symmetry": "T2", "area_percent_of_strongest": null, "kinetic_energy_and_motion": "Ca 97%"}, {"frequency_cm-1": 231, "symmetry": "E", "area_percent_of_strongest": null, "kinetic_energy_and_motion": "Ca 94%"}, {"frequency_cm-1": 238, "symmetry": "T2", "area_percent_of_strongest": null, "kinetic_energy_and_motion": "Ca 92%"}, {"frequency_cm-1": 274, "symmetry": "T2", "area_percent_of_strongest": null, "kinetic_energy_and_motion": "Ca 98%"}, {"frequency_cm-1": 293, "symmetry": "A1", "area_percent_of_strongest": null, "kinetic_energy_and_motion": "Ca 100%"}, {"frequency_cm-1": 324, "symmetry": "T2", "area_percent_of_strongest": null, "kinetic_energy_and_motion": "N 86%; stretches Ca–N"}, {"frequency_cm-1": 336, "symmetry": "E", "area_percent_of_strongest": null, "kinetic_energy_and_motion": "N 94%; stretches Ca–N"}, {"frequency_cm-1": 355, "symmetry": "A1", "area_percent_of_strongest": null, "kinetic_energy_and_motion": "Ca 100%"}, {"frequency_cm-1": 415, "symmetry": "T2", "area_percent_of_strongest": null, "kinetic_energy_and_motion": "N 94%; stretches Ca–N"}, {"frequency_cm-1": 484, "symmetry": "A1", "area_percent_of_strongest": null, "kinetic_energy_and_motion": "N 100%; stretches Ca–N"}], "optical_modes_by_where_symmetry_allows_them": {"Raman": "3A1 + 3E", "Raman and infrared": "6T2", "neither Raman nor infrared": "3T1"}, "mean_electronic_permittivity": 12.17}, "structure": {"cell": {"a": 10.546}, "sites": [["Ca", "16e", 0.1454, 0.1454, 0.1454], ["Ca", "16e", 0.608, 0.608, 0.608], ["Pt", "4a", 0, 0, 0], ["N", "16e", 0.3765, 0.3765, 0.3765]], "relaxed_in": "r²SCAN", "starting_structure": "a calculated one from the Alexandria database"}, "ground_state": {"method": "r²SCAN", "program": "dft", "energy_above_hull_meV_per_atom": 88, "magnetic_order": "none"}, "notes_on_the_results": {"notes": ["In r²SCAN the least direct gap is only 0.69 eV, under our limit of 0.7 eV, below which a response of third order depends strongly on the gap, and may not be converged. So the lines' areas are unsettled, and nothing that rests on them counts as a value.", "By the unsettled areas, the line of largest area, at 63 cm⁻¹ and of symmetry T2, has an efficiency of 70856 × 10⁻⁹ per cm and steradian, and 54% of the area of all the transverse lines. Together, they have 131230 × 10⁻⁹ per cm and steradian.", "For the three strongest lines by the unsettled areas, the sites with at least 15% of the kinetic energy are: Pt (58%) and Ca2 (25%) in the T2 line at 63 cm⁻¹; Ca1 (62%) and Ca2 (36%) in the T2 line at 274 cm⁻¹; N (100%) in the A1 line at 484 cm⁻¹. An element's sites are numbered in the structure's order.", "With a least direct gap of only 0.69 eV in r²SCAN, the Raman strengths are rough, and in our test a gap of 1.2 eV gave ZnO the wrong strongest line. They grow fast as a gap narrows, so any error in the gap shows in them, and a laser of 2.33 eV that is near the real gap, or above it, gives other strengths, by resonance.", "The remaining notes are on the crystal's structure and ground state.", "At its size, the gap in r²SCAN is typically 20 to 40% too narrow, by our tests, and can be under half the real one."]}, "run_times": {"this_property": ["r²SCAN DFPT Γ-point phonons, permittivity and Born charges with their ground state (13 atoms, 5×5×5 k-mesh, further k-points of its own for the field's response): 58 s on 16 vCPUs (Intel Xeon).", "r²SCAN DFPT Raman tensors and χ⁽²⁾ with their ground state (13 atoms, 3×3×3 k-mesh, 6×6×6 k-mesh for the density and further k-points of its own for the field's response): 73 s on 16 vCPUs (Intel Xeon).", "Together these used 35 vCPU-minutes."]}}